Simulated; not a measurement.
{"formula": "Mg2HfVO6", "space_group": "P1", "property": "relaxed structure and formation energy", "method": {"name": "r²SCAN+U (U = 1 eV on V)", "program": "dft", "known_error": "On oxides and halides with a U in our tests, it missed measured formation enthalpies by 0.03 eV per atom and volumes by 1% on average. Its competing phases and elements may have used one too. Put on one zero, their energies agreed within 0.13 meV per atom in nine of ten, but about one magnetic run in fifty ended in another state."}, "notes": ["A learned potential took the relaxation's first steps, and DFT finished it. No distortion of lower symmetry was looked for, except any that an order of spins or orbitals brings, so the crystal may be unstable against one.", "The values with spin–orbit coupling rest on a further run, with no atom moved and the spins started along c. All the others leave it out.", "The hull is built from a list of measured and predicted phases of these elements, in the same method. Most of those were relaxed by a learned potential and then loosely by DFT, which in a few left the potential's cell as it was.", "The energies of the metals with a U, and of O₂, F₂ and Cl₂, each have a shift that is fitted to measured formation enthalpies.", "A label such as Mg1 counts that element's sites, in the structure's order.", "The formation energy is relative to hcp Mg, hcp Hf, V's fitted energy and O₂'s fitted energy.", "Our list of phases has no other structure of this formula, so none was compared.", "In our tests on six oxides and oxyhalides of Ti or V with one d electron, the gap in r²SCAN with a U was 0.1 to 0.7 eV too narrow in three, but about 0.8 too wide in the three whose measured gaps are only 0.1 to 0.2 eV.", "r²SCAN+U can choose the wrong magnetic order, or give one to a crystal that really has none.", "A U can give moments to a compound with one d electron that really has none, as it does the metal SrVO₃, and VO₂, whose ions really pair."], "caution": "Some of these results are doubtful; see the notes after them.", "values": {"formation_energy_eV_per_atom": -3.088, "energy_above_hull_meV_per_atom": 66, "band_gap_eV": 1.25, "gap_is_direct": false, "least_direct_gap_eV": 1.28, "density_g_per_cm3": 5.84, "volume_Å3_per_atom": 10.63, "magnetic_order": "ferromagnetic", "kind_of_order_is_decided_in_this_method": false, "net_moment_μB_per_formula_unit": 1.0, "formation_energy_with_spin_orbit_eV_per_atom": -3.087, "band_gap_with_spin_orbit_eV": 1.25, "dimensions_of_bonding": 3, "is_polar": true, "nearest_neighbours_Å": {"V–O": 1.78, "Hf–O": 1.99, "Mg–O": 2.0}, "neighbours": {"Mg1 and Mg2": "6 O at 2.00 to 2.25 Å [MgO₆ octahedron, uneven bonds, angles 74 to 106°]", "Hf": "6 O at 1.99 to 2.26 Å [HfO₆ octahedron, uneven bonds, angles 78 to 103°]", "V": "6 O at 1.78 to 2.06 Å [VO₆ octahedron, uneven bonds, angles 79 to 101°]", "O1, O2, O3, O5 and O6": "1 Hf at 1.99 to 2.18 Å, 2 Mg at 2.00 to 2.18 Å and 1 V at 1.93 to 2.06 Å", "O4": "1 V at 1.78 Å, 2 Mg at 2.09 and 2.25 Å and 1 Hf at 2.26 Å"}, "shortest_distances_of_other_pairs_Å": {"Mg–V": 2.9, "Mg–Hf": 2.95, "Hf–V": 3.7, "Mg–Mg": 3.73}, "lowest_mixture_of_other_formulas": [{"formula": "MgVO3", "space_group": "Cmcm", "share_of_atoms": 0.5, "formation_energy_eV_per_atom": -2.749, "structure_is_from": "the Materials Project"}, {"formula": "HfO2", "space_group": "P2_1/c", "share_of_atoms": 0.3, "formation_energy_eV_per_atom": -3.9, "structure_is_from": "the Materials Project"}, {"formula": "MgO", "space_group": "Fm-3m", "share_of_atoms": 0.2, "formation_energy_eV_per_atom": -3.047, "structure_is_from": "the Materials Project"}], "energy_above_that_mixture_meV_per_atom": 66}, "structure": {"cell": {"a": 5.127, "b": 5.143, "c": 5.49, "alpha": 62.16, "beta": 62.52, "gamma": 60.53}, "sites": [["Mg", "1a", 0, 0, 0], ["Mg", "1a", 0.4958, 0.5109, 0.498], ["Hf", "1a", 0.7915, 0.789, 0.6364], ["V", "1a", 0.2925, 0.3032, 0.1247], ["O", "1a", 0.0861, 0.4031, 0.833], ["O", "1a", 0.176, 0.9311, 0.3206], ["O", "1a", 0.3931, 0.6885, 0.8268], ["O", "1a", 0.5478, 0.2038, 0.3158], ["O", "1a", 0.6733, 0.0951, 0.8295], ["O", "1a", 0.9113, 0.5807, 0.3161]], "relaxed_in": "r²SCAN+U (U = 1 eV on V)", "before_relaxation": {"source": "a calculated one from the Alexandria database", "space_group": "P1", "cell": {"a": 5.179, "b": 5.206, "c": 5.543, "alpha": 62.14, "beta": 62.62, "gamma": 60.42}, "sites": [["Mg", "1a", 0, 0, 0], ["Mg", "1a", 0.4975, 0.5106, 0.4957], ["Hf", "1a", 0.7904, 0.7912, 0.6341], ["V", "1a", 0.2912, 0.303, 0.1225], ["O", "1a", 0.0829, 0.4056, 0.8362], ["O", "1a", 0.175, 0.9288, 0.3244], ["O", "1a", 0.3964, 0.6871, 0.8284], ["O", "1a", 0.5503, 0.1995, 0.3208], ["O", "1a", 0.6729, 0.092, 0.8307], ["O", "1a", 0.9115, 0.5809, 0.3201]]}}, "notes_on_the_results": {"notes": ["The lowest orders that were compared lie within 1 meV per magnetic atom of each other, so in this method the crystal would order only below about 10 K, if at all, unless other pairs of spins couple more strongly.", "Through its 6 O, Mg1 shares a face with 1 Hf, edges with 3 V, and corners with 6 Mg (Mg–O–Mg 123 to 130°) and 3 Hf. Through its 6 O, Mg2 shares a face with 1 V, edges with 3 Hf, and corners with 6 Mg (Mg–O–Mg 123 to 130°) and 3 V. Through its 6 O, Hf shares a face with 1 Mg, edges with 3 Mg, and corners with 3 Mg and 6 V. Through its 6 O, V shares a face with 1 Mg, edges with 3 Mg, and corners with 3 Mg and 6 Hf.", "The magnetic order is undecided, since the lowest states are too close to rank with confidence.", "The gap depends on the order: in r²SCAN+U and on the same k-points, another state, with opposed spins and no net moment, has a gap that is 0.13 eV wider.", "Occupations of the d shells' natural orbitals, out of 1 for each spin, with U = 1 eV on V: V, majority 0.99, 0.36, 0.29, 0.22, 0.21 and minority 0.31, 0.28, 0.18, 0.17, 0.11.", "The electrons with a U may settle in several states, and this is the lowest that a search found in this cell.", "The band gap is indirect, from the zone-boundary point k = (0.5, 0.5, 0) to a point near k = (0.35, 0.43, 0.3). Both edges of the gap belong to the majority spin. The least direct gap within one spin lies at a point near k = (0.45, 0.3, 0). Here k is in the reciprocal axes of the conventional cell."]}, "run_times": {"relaxation_and_ground_state": ["The learned potential PET-OMat, first guess at the structure, which DFT may not use (10 atoms): 10 s on 4 vCPUs (AMD EPYC).", "r²SCAN+U single point, 12 runs (10 atoms): from 12 s (100 k-points, light settings) to 36 s (100 k-points, spin-polarised) on 4 vCPUs (AMD EPYC), summing to 4.7 min.", "r²SCAN+U single point, 10 runs (spin-polarised): from 15 s (20 atoms, 48 k-points, light settings) to 47 s (40 atoms, 32 k-points, light settings) on 16 vCPUs (AMD EPYC), summing to 3.9 min.", "r²SCAN+U search for the lowest filling of the orbitals, 2 runs (10 atoms, 3×3×3 k-mesh, spin-polarised, light settings): 15 to 35 s each on 4 vCPUs (AMD EPYC).", "r²SCAN+U relaxation, 3 runs (10 atoms, spin-polarised): from 29 s (100 k-points, 9 steps) to 73 s (392 k-points, 2 steps) on 16 vCPUs, summing to 2.5 min.", "r²SCAN+U single point with band energies, 3 runs (10 atoms, 392 k-points, spin-polarised): from 23 s (bands at 30 k-points) to 36 s (bands at 263 k-points) on 16 vCPUs (AMD EPYC), summing to 89 s.", "r²SCAN+U single point with band energies (10 atoms, 60 k-points, bands at 23 k-points, spin-polarised): 22 s on 4 vCPUs (AMD EPYC).", "r²SCAN+U+SOC single point with band energies (10 atoms, 60 k-points, bands at 23 k-points): 65 s on 16 vCPUs (AMD EPYC).", "Together these used 2.8 vCPU-hours."]}}